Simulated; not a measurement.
{"formula": "Rb4CaU3S12", "space_group": "Im-3m", "property": "relaxed structure and formation energy", "method": {"name": "r²SCAN+rVV10", "program": "dft", "known_error": "On compounds of Pa to Cm in our tests, with or without rVV10, it missed over 50 measured formation enthalpies by 0.07 to 0.08 eV per atom and 147 volumes by 2.2% on average. Its competing phases and elements may have used any of our builds. Put on one zero, their energies agreed within 0.13 meV per atom in nine of ten, but about one magnetic run in fifty ended in another state."}, "notes": ["A learned potential took the relaxation's first steps, and DFT finished it. No distortion of lower symmetry was looked for, except any that an order of spins or orbitals brings, so the crystal may be unstable against one.", "The values with spin–orbit coupling rest on a further run, with no atom moved. All the others leave it out. With Pa to Cm we haven't tested the coupling's effect on the formation energy against measurement, and it can differ much between functionals and between programs.", "The hull is built from a list of measured and predicted phases of these elements, in the same method. Most of those were relaxed by a learned potential and then loosely by DFT, which in a few left the potential's cell as it was.", "In our tests the cohesive energies of Th to Cm missed by up to 1 eV per atom.", "A label such as S1 counts that element's sites, in the structure's order.", "The formation energy is relative to bcc Rb, fcc Ca, α-U and orthorhombic S₈.", "Our list of phases has no other structure of this formula, so none was compared.", "Uranium has no stable isotope, so this crystal is radioactive.", "Its two gaps alone don't show whether spin–orbit coupling has inverted the bands.", "With spin–orbit coupling a gap in r²SCAN+rVV10 is usually too narrow, unless the bands are inverted, so it needn't be nearer the real one than the gap without."], "caution": "Some of these results are doubtful; see the notes after them.", "values": {"formation_energy_eV_per_atom": -1.541, "energy_above_hull_meV_per_atom": 62, "cohesive_energy_eV_per_atom": 4.56, "band_gap_eV": 0.62, "density_g_per_cm3": 4.43, "volume_Å3_per_atom": 27.78, "magnetic_order": "none", "formation_energy_with_spin_orbit_eV_per_atom": -1.562, "band_gap_with_spin_orbit_eV": 0.3, "dimensions_of_bonding": 3, "is_polar": false, "nearest_neighbours_Å": {"U–S": 2.44, "Ca–S": 2.74, "Rb–S": 3.66}, "neighbours": {"Rb": "12 S (6 at 3.66 and 6 at 3.67 Å) [RbS₁₂ cuboctahedron]", "Ca": "6 S at 2.74 Å [CaS₆ octahedron]", "U": "6 S (2 at 2.44 and 4 at 2.59 Å) [US₆ octahedron]", "S1": "2 U at 2.59 Å (180° apart) and 4 Rb at 3.66 Å", "S2": "1 U at 2.44 Å, 1 Ca at 2.74 Å and 4 Rb at 3.67 Å"}, "lowest_mixture_of_other_formulas": [{"formula": "RbUS3", "space_group": "Pm-3m", "share_of_atoms": 0.719, "formation_energy_eV_per_atom": -1.635, "structure_is_from": "Alexandria"}, {"formula": "Rb2S5", "space_group": "P2_12_12_1", "share_of_atoms": 0.131, "formation_energy_eV_per_atom": -0.74, "structure_is_from": "the Materials Project"}, {"formula": "CaS", "space_group": "Fm-3m", "share_of_atoms": 0.075, "formation_energy_eV_per_atom": -2.485, "structure_is_from": "the Materials Project"}, {"formula": "Rb3Ca2US6", "space_group": "C2/m", "share_of_atoms": 0.075, "formation_energy_eV_per_atom": -1.928, "structure_is_from": "Alexandria"}], "energy_above_that_mixture_meV_per_atom": 62}, "structure": {"cell": {"a": 10.358}, "sites": [["Rb", "8c", 0.25, 0.25, 0.25], ["Ca", "2a", 0, 0, 0], ["U", "6b", 0, 0.5, 0.5], ["S", "12d", 0.25, 0, 0.5], ["S", "12e", 0.2647, 0, 0]], "relaxed_in": "r²SCAN+rVV10", "before_relaxation": {"source": "a calculated one from the Alexandria database", "space_group": "Im-3m", "cell": {"a": 10.463}, "sites": [["Rb", "8c", 0.25, 0.25, 0.25], ["Ca", "2a", 0, 0, 0], ["U", "6b", 0, 0.5, 0.5], ["S", "12d", 0.25, 0, 0.5], ["S", "12e", 0.2657, 0, 0]]}}, "notes_on_the_results": {"notes": ["Through its 6 S, Ca shares corners with 6 U. Through its 6 S, U shares corners with 2 Ca and 4 U (U–S–U 180°). That count leaves out Rb.", "No moments survive from a start with parallel spins.", "Whether the band gap is direct is left open, since the calculated cell is nearly 4 copies of a smaller one, whose bands it folds together.", "At its size, the gap in r²SCAN+rVV10 is typically 20 to 40% too narrow, by our tests, and can be under half the real one."]}, "run_times": {"relaxation_and_ground_state": ["The learned potential PET-OMat, first guess at the structure, which DFT may not use (20 atoms): 6 s on 4 vCPUs (AMD EPYC).", "r²SCAN+rVV10 single point, 4 runs (20 atoms): from 14 s (5×5×5 k-mesh) to 30 s (3×3×3 k-mesh, spin-polarised) on 4 vCPUs (Intel Xeon), summing to 78 s.", "r²SCAN+rVV10 relaxation (20 atoms, 32 k-points, 4 steps): 44 s on 16 vCPUs (Intel Xeon).", "r²SCAN+rVV10 single point with band energies (20 atoms, 4×4×4 k-mesh, bands at 20 k-points): 27 s on 16 vCPUs (Intel Xeon).", "r²SCAN+rVV10 single point with band energies (20 atoms, 4×4×4 k-mesh, bands at 4 k-points): 29 s on 4 vCPUs (Intel Xeon).", "r²SCAN+rVV10+SOC single point with band energies, 2 runs (20 atoms, 3×3×3 k-mesh): 13 s (with a search for the band edges over many further k-points) and 14 s (bands at 6 k-points) on 16 vCPUs (Intel Xeon).", "Together these used 34 vCPU-minutes."]}}